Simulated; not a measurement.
{"formula": "CuSCN", "space_group": "P6_3mc", "property": "point defect", "of": {"defect": "S on N's site"}, "method": {"name": "r²SCAN supercell at one k-point, searched from several starting structures in PBEsol, corrected for its size, and set against HSE06's band edges", "program": "VASP 6.6.1, with our DFT code for the band edges and the permittivity, and pydefect 0.10.1 for the correction", "known_error": "This sort of defect wasn't checked systematically, but donors' levels deeper than 0.1 eV were 0.4 eV from measured ones on average, and anion vacancies' 0.6 eV; formation energies were 0.5 eV off for Schottky and Frenkel pairs, nearly all in halides, and a like calculation of neutral oxygen vacancies was 0.8 eV off."}, "notes": ["Charges from +1 to −3 were calculated, in a supercell of 56 atoms whose images lie 10.0 Å apart. There, at one mean-value k-point, away from Γ, VASP relaxed 13 defect structures with PBEsol, and then, with r²SCAN, the best at each charge that the defect held. A relaxation stops, often at its first step in the second functional, once it is predicted to gain under 4 meV more in the first or 8 meV in the second, and that gain is counted. One that runs out of steps may have up to 50 meV left. The size correction (after Kumagai and Oba) uses a static permittivity of 4.8 to 6.4 by axis.", "Only the nearest neighbours are listed, so longer bonds may be left out.", "The remaining notes are on the crystal's structure and ground state.", "r²SCAN puts Cu's and Ag's filled d levels too high, so such a compound's gap is typically 0.6 to 1.1 eV too narrow, and can close."], "caution": "Some of these results are doubtful; see the notes after them.", "values": {"stable_charges": null, "transition_levels": null, "formation_energy_with_fermi_level_at_valence_band_top_eV": null, "formation_energy_with_fermi_level_in_mid_gap_eV": null}, "structure": {"cell": {"a": 3.789, "c": 10.915}, "sites": [["Cu", "2b", "1/3", "2/3", 0], ["C", "2b", "1/3", "2/3", 0.2793], ["N", "2b", "1/3", "2/3", 0.1726], ["S", "2b", "1/3", "2/3", 0.4315]], "relaxed_in": "r²SCAN", "starting_structure": "a calculated one from the Materials Project"}, "ground_state": {"method": "r²SCAN", "program": "our DFT code", "energy_above_hull_meV_per_atom": 286, "magnetic_order": "none"}, "notes_on_the_results": {"notes": ["The band edges are HSE06's, by our DFT code, 3.2 eV apart. Aligned by the mean electrostatic potential, HSE06's valence-band top lies 0.64 eV below r²SCAN's, and its conduction-band bottom 0.36 eV above r²SCAN's, whose gap is 2.20 eV with the supercell's settings. Unless it is said below, a deep level stays put while those edges move, so its depth changes by that edge's shift.", "The defect's levels aren't settled, since at a charge of −3 the whole cell rearranged. Started from the same rearrangement, the perfect supercell gains nothing that matters in PBEsol, so the rearrangement is the defect's own, and reaches too far for this cell.", "The study goes on without counting those runs of the defect, so none of the numbers below is settled. That leaves no calculated state at a charge of −3, though one there may be stable. It may lie far lower, so any formation energy below may be far too high, and any charge beyond those that were calculated is a guess. As the Fermi level rises through the gap, the defect's charge goes from +1 to 0, then −1. (+1/0) lies 0.62 eV above the valence-band top and 2.57 eV below the conduction-band bottom. (0/−1) lies 1.68 eV above the valence-band top and 1.52 eV below the conduction-band bottom. A missing state could only deepen the donor level.", "At a charge of +1, it has 1 C at 1.54 Å and 1 Cu at 2.28 Å, where N had 1 C at 1.16 Å and 1 Cu at 1.88 Å, and lies 0.7 Å off the site. At a charge of 0, with one unpaired electron and 57% of the atoms' spin on one C, it has 1 C at 1.60 Å and 1 Cu at 2.19 Å, where N had 1 C at 1.16 Å and 1 Cu at 1.88 Å, and lies 0.7 Å off the site. At a charge of −1, it has 1 C at 1.67 Å and 1 Cu at 2.18 Å, where N had 1 C at 1.16 Å and 1 Cu at 1.88 Å, and lies 0.6 Å off the site.", "Formation energy, not settled: 1.54 eV with the Fermi level in mid-gap (0.92 eV at the valence-band top and 0.02 eV at the conduction-band bottom), with chemical potentials, counted from the elements at 0 K, of 0.00 eV for S and 0.00 eV for N, in equilibrium with elemental S. By these energies the crystal can't form from N₂ at 1000 K and 1 bar (−1.03 eV for N), so, of the growths that its competing phases allow, the one that needs the least of that gas is taken, whether or not it is the best. Under the conditions that favour it least, it costs 0.42 eV more. These energies put the crystal 282 meV per atom above its competing phases of other formulas, so it is taken as level with them, which narrows the chemical potentials' range or fixes them.", "At a charge of −1 the defect can capture a hole from the valence-band top, which frees 1.68 eV. Its luminescence isn't settled, since its levels aren't, so these numbers are only for information. The atoms then move, by 2.3 amu^½ Å in mass-weighted distance, and give 0.57 eV to phonons, so the emission peaks at 1.11 eV. Of that relaxation, 0.07 eV is the correction for the cell's size, mostly for the ions' polarisation beyond it. The motion and its forces are only those within the cell. By the forces that set off that motion, the phonons' mean energy is 61 meV, and so the Huang–Rhys factor is 9.4. That makes the band 0.44 eV wide at half its height in the cold, and 0.48 eV at 300 K. The two states' parabolas cross 0.54 eV up, which is the classical barrier to capture without light. Any error in HSE06's gap passes into these energies.", "At a charge of −3 at least one starting structure didn't settle, or rearranged the whole cell, and is left out.", "These further numbers aren't settled. A state at a charge of −3 isn't counted, since the whole cell rearranged. If it is counted, then by r²SCAN's own states, at +1, 0, −1, −2 and −3, (−1/−3) lies 1.05 eV below the conduction-band bottom."]}, "run_times": {"this_property": ["Our DFT code, r²SCAN single point (8 atoms, 108 k-points): 6 s on 4 vCPUs (Intel Xeon 6975P-C).", "Our DFT code, HSE06 single point with band energies (8 atoms, 108 k-points, bands at 2 k-points): 28 s on 16 vCPUs (AMD EPYC).", "Our DFT code, r²SCAN single point with band energies (8 atoms, 192 k-points, bands at 4 k-points): 6 s on 4 vCPUs (Intel Xeon 6975P-C).", "Our DFT code, r²SCAN DFPT Γ-point phonons, permittivity and Born charges with their ground state (8 atoms, 147 k-points, further k-points of its own for the field's response): 1.9 min on 4 vCPUs (Intel Xeon Platinum 8259CL).", "pydefect, finite-size charge corrections, 15 runs: 2 to 4 s each on 4 vCPUs, summing to 38 s.", "Its runs, timed or not, include those on the perfect crystal, and any on an element, but not those behind its hull of competing phases."]}}